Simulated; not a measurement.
{"formula": "Y6ScIn2", "space_group": "C2/m", "property": "plasma frequency and Fermi velocity", "method": {"name": "r²SCAN", "program": "The DFT code and BoltzTraP2 26.3.1", "known_error": "In our tests on 28 metals, its plasma frequencies missed the measured ones by 13% in the median and were mostly too high, most of all in the magnets Fe and FeSn, at 1.7 and 2.6 times the measured."}, "notes": ["BoltzTraP2 interpolated the bands from 803 irreducible k-points. The sums over the Fermi surface are at 300 K, without spin–orbit coupling. The plasma frequency is Drude's, unscreened. All electrons are taken to have one mean free path λ, which isn't calculated. Correlations that make electrons heavier are left out.", "These are the figures of the magnetic order that is given, and can change much with that order."], "caution": "The crystal's structure or ground state is in some doubt; see the notes after the results.", "structure": {"cell": {"a": 12.823, "b": 3.654, "c": 11.767, "beta": 106.21}, "sites": [["Y", "4i", 0.0259, 0, 0.3455], ["Y", "4i", 0.305, 0, 0.4009], ["Y", "4i", 0.3269, 0, 0.1197], ["Sc", "2a", 0, 0, 0], ["In", "4i", 0.3606, 0, 0.8175]], "relaxed_in": "r²SCAN", "starting_structure": "a calculated one from the Alexandria database"}, "values": {"plasma_frequency_eV": 1.75, "rms_fermi_velocity_1e5_m_per_s": 2.53, "resistivity_times_mean_free_path_1e-16_ohm_m2": 45.1, "lowest_plasma_frequency_eV": 1.15, "highest_plasma_frequency_eV": 2.38, "resistivity_times_mean_free_path_along_best_axis_1e-16_ohm_m2": 28.3, "resistivity_times_mean_free_path_along_worst_axis_1e-16_ohm_m2": 83.3}, "ground_state": {"method": "r²SCAN", "program": "dft", "energy_above_hull_meV_per_atom": 62, "magnetic_order": "antiferromagnetic"}, "notes_on_the_results": {"notes": ["The plasma frequency is 2.38 eV along b, 1.50 at 10° from [101] and 1.15 at 15° from [10−1], with a root mean square of 1.75. On their own k-mesh, these sums have 0.54 states per eV and atom at the Fermi level.", "The resistivity times λ is 28.3 × 10⁻¹⁶ Ω m² along b, 52.2 at 9° from [101] and 83.3 at 15° from [10−1], with a harmonic mean of 45.1.", "The remaining notes are on the crystal's structure and ground state.", "DFT often gives a metal weak moments that the real one lacks, so this one's may not be real."]}, "run_times": {"this_property": ["r²SCAN single point with band energies, 8 runs (18 atoms, 200 k-points, spin-polarised): from 64 s (bands at 44 k-points) to 3.0 min (bands at 402 k-points) on 16 vCPUs (AMD EPYC), summing to 17 min.", "BoltzTraP2, band interpolation and Boltzmann transport, 4 runs (18 atoms): from 4 s (28 bands, 44 irreducible k-points) to 8 s (30 bands, 803 irreducible k-points) on 4 vCPUs (AMD EPYC), summing to 21 s.", "Together these used 4.6 vCPU-hours."]}}